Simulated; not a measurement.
{"formula": "Sr2Ir2InSi", "space_group": "P4mm", "property": "electric field gradients and quadrupole couplings", "method": {"name": "r²SCAN", "program": "dft", "known_error": "These runs use's own PAW data, which differ from the ground state's."}, "notes": ["The gradients are for atoms at rest. Vzz is the tensor's principal value of largest size. A coupling is the size of eQVzz/h, for the isotope's tabulated quadrupole moment Q (Stone, IAEA, INDC(NDS)-0833, 2021). A site's number counts its element's sites in the structure's order.", "Spin–orbit coupling is left out, which can move the gradients at and beside Ir and In. In our tests it moved some heavy elements' by next to nothing, and Bi's in Bi₂Se₃ by over half."], "caution": "Some of these results are doubtful; see the notes after them.", "values": {"sites": {"Sr1": {"Vzz_1e21_V_per_m2": -3.63, "asymmetry": 0.0, "isotope": "87Sr", "quadrupole_coupling_size_MHz": 26.8, "highest_NQR_line_MHz": 4.46}, "Sr2": {"Vzz_1e21_V_per_m2": 0.53, "asymmetry": 0.0, "isotope": "87Sr", "quadrupole_coupling_size_MHz": 3.9, "highest_NQR_line_MHz": 0.65}, "Ir": {"Vzz_1e21_V_per_m2": 10.6, "asymmetry": 0.89, "Vzz_axis": "along c", "isotope": "191Ir", "quadrupole_coupling_size_MHz": 210, "highest_NQR_line_MHz": 118}, "In": {"Vzz_1e21_V_per_m2": -5.78, "asymmetry": 0.0, "isotope": "115In", "quadrupole_coupling_size_MHz": 108, "highest_NQR_line_MHz": 18.0}, "Si": {"Vzz_1e21_V_per_m2": 1.69, "asymmetry": 0.0}}}, "structure": {"cell": {"a": 4.348, "c": 7.723}, "sites": [["Sr", "1a", 0, 0, 0], ["Sr", "1b", 0.5, 0.5, 0.3716], ["Ir", "2c", 0.5, 0, 0.7032], ["In", "1a", 0, 0, 0.4921], ["Si", "1b", 0.5, 0.5, 0.8351]], "relaxed_in": "r²SCAN", "starting_structure": "a calculated one from the Open Quantum Materials Database"}, "ground_state": {"method": "r²SCAN", "program": "dft", "energy_above_hull_meV_per_atom": 71, "magnetic_order": "none"}, "notes_on_the_results": {"notes": ["By Löwdin's projections in the DFT code, Ir's d orbitals hold 8.14 electrons, and dxy + dx²−y² − (dxz + dyz)/2 − dz² is −0.23, with z along the axis of Vzz. These counts move charge from anions to cations, so they compare only between sites with like neighbours, and to about 0.03 electron. A positive imbalance makes Vzz more positive, but uneven p orbitals, which aren't counted, often outweigh it.", "The gradient at Ir is less sure than the known error says.", "At Sr1, Sr2, In and Si, a coarser mesh of k-points may change the gradient by up to a quarter, or by 0.04 × 10²¹ V/m² where it is small.", "Where the asymmetry is near 1, Vzz's sign and axis say little."]}, "run_times": {"this_property": ["r²SCAN single point with electric field gradients (6 atoms, 2,700 k-points): 48 s on 4 vCPUs (Intel Xeon).", "r²SCAN single point with electric field gradients on a coarser k-mesh as a check (6 atoms, 1,280 k-points): 28 s on 4 vCPUs (Intel Xeon).", "r²SCAN single point (6 atoms, 576 k-points): 28 s on 4 vCPUs (AMD EPYC).", "Together these used 6.9 vCPU-minutes."]}}